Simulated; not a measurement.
{"step": "HCO* → CH* + O*", "face": "Rh(211)", "about": "Part of a network of reactions for the thermal atomic layer deposition of Rh on itself. The slab was cut from the crystal at rev-vdW-DF2's lattice (a = 3.811 Å), and is 8.4 Å thick, with its lowest 50% of atoms held. It has (111) terraces three atoms wide, between (100) steps. In rev-vdW-DF2's tests of this slab with Cl, CO and an adatom, a finer k-mesh than the energies' moved an energy of adsorption by up to 0.02 eV (1.3%), a wider cell (where the site was the same) by 0.006 eV (0.4%), and more held layers by 0.03 eV (1.7%), where the percentages are of those energies' mean size. The clean slab has no moment in rev-vdW-DF2, but r²SCAN+rVV10 has a magnetic state that is 2 meV an atom lower, which isn't used.", "method": "Plane-wave PAW DFT in our DFT code. rev-vdW-DF2 made the structures and vibrations, from starts that learned potentials proposed, and r²SCAN+rVV10, optB88-vdW and RPBE are single points on those structures. optB88-vdW is close kin to rev-vdW-DF2, so their agreement shows little, and RPBE has no dispersion, so it binds large fragments too weakly. A star marks what is adsorbed. Each fragment is alone in its cell on a clean face, where a film that grows is crowded and rough. Energies are electronic, with no zero-point energy unless they say so. The slab is Rh72, with its lowest 36 atoms held, in a cell of 1.07 nm² by 22.5 Å, with a dipole correction. Its k-mesh is 2×2 shifted for structures and 3×3 for energies, which are extrapolated from a Gaussian smearing of 0.2 eV. Each energy had a search for lower electronic states. rev-vdW-DF2's also tested for a magnet, and the other methods have spin only where it found one. Wavenumbers are with the slab held still, so by the reduced mass the stretch of a bond to one of its atoms is too low, by up to about half where that atom is much the lighter. Reactants and products are each at their lowest found, and apart, from runs that aren't among those timed here. Atoms count as bonded within 1.22 times the sum of their covalent radii plus 0.1 Å, and hollows of different stacking aren't told apart.", "search": "The learned potential PET-MAD began 18 scans and 40 guesses with the bonds half made, and refined the lowest, which it also tried at 24 other places. Another learned potential climbed from 32 copies of the lowest tops. DFT tried 1 of the lowest paths, and a lower one may exist. Moves between sites and conformers are taken to be faster than the step. One calculator jumped between all these structures, which is the likely cause of any warning on its trajectory's energy.", "known_errors": ["Against 15 barriers of small molecules on Ru, Rh, Ir and NiAl, derived from measurements (three are those of functionals that match molecular beams, one of them RPBE), the mean absolute error was 0.41 eV (46% of the mean size) in rev-vdW-DF2, 0.50 (55%) in r²SCAN+rVV10, 0.35 (39%) in optB88-vdW and 0.16 (18%) in RPBE. On average rev-vdW-DF2 put the 7 from the gas 0.56 eV (77%) too low, the 5 splittings on the surface 0.29 eV (31%) too low and the 3 recombinations 0.28 eV (22%) too high. In rev-vdW-DF2, 29 differences between them of over 0.2 eV (0.87 on average) were 58% off, and 86% had the right sign. So rev-vdW-DF2 missed our pass mark (0.2 eV and 25%, with differences under 50% off and 85% right in sign). RPBE met it. Trends between faces are barely tested. No measured case had a halogen, a precursor or a large ligand, or was on Mo or a silicide.", "A random 162 steps were searched again on PET-MAD alone, about three times as hard and from another seed. In rev-vdW-DF2 its top was over 0.1 eV lower (about 14% of a typical barrier) in 24, and that much higher in 11. Only 10 of the lower ones were converged saddles that lead to the products, and those were at most 0.5 eV lower.", "As a test of the program alone, VASP made r²SCAN+rVV10 single points on the same structures for 1099 steps of smaller fragments without spin. Its barriers differed from our DFT code's by a mean 0.004 eV (0.6% of their mean size), and by at most 0.03."], "outcome": "The top is a saddle that was converged on DFT's forces, with a negative curvature along its mode. DFT relaxations from its two sides gave the structures before and after it. Those could stop at 0.05 eV/Å, so either may be a shelf and no true minimum.", "top_above_the_reactants_eV": {"rev-vdW-DF2": 0.69, "r²SCAN+rVV10": 0.75, "optB88-vdW": 0.68, "RPBE": 0.7, "range": "0.07 eV, 10% of their mean size (0.07 eV without RPBE)"}, "reaction_energy_eV": {"rev-vdW-DF2": -0.38, "r²SCAN+rVV10": -0.35, "optB88-vdW": -0.37, "RPBE": -0.5, "range": "0.15 eV, 38% of their mean size (0.03 eV without RPBE)", "signs": "agree"}, "rates": {"about": "By transition-state theory, at kT/h over the highest in free energy of the top and the two sides, with no tunnelling, diffusion or count of equivalent paths. Where two fragments meet, a constant is per site, and is to be multiplied by both coverages. The adsorbate's atoms vibrate harmonically on a rigid slab, with imaginary modes and those under 50 cm⁻¹ raised to that, which understates the entropy of what is loosely bound.", "°C": [200, 300, 400], "forward": {"rev-vdW-DF2_zero_point_change_to_the_top_eV": -0.02, "rev-vdW-DF2_prefactor_over_the_top_at_300_°C_per_s": "5.9e+12", "log10_rate_constant_per_s": {"rev-vdW-DF2": [5.6, 6.9, 7.8], "r²SCAN+rVV10": [4.9, 6.3, 7.3], "optB88-vdW": [5.7, 7.0, 7.9], "RPBE": [5.5, 6.8, 7.7], "range": [0.8, 0.7, 0.6], "range_without_RPBE": [0.8, 0.7, 0.6]}}, "backward": {"rev-vdW-DF2_zero_point_change_to_the_top_eV": 0.0, "rev-vdW-DF2_prefactor_over_the_top_at_300_°C_per_s": "3.6e+12", "log10_rate_constant_per_s": {"rev-vdW-DF2": [1.2, 3.2, 4.6], "r²SCAN+rVV10": [0.8, 2.8, 4.3], "optB88-vdW": [1.4, 3.3, 4.7], "RPBE": [-0.2, 2.0, 3.6], "range": [1.6, 1.3, 1.1], "range_without_RPBE": [0.6, 0.5, 0.4]}}}, "in_rev-vdW-DF2": {"apart": {"HCO*": "C to 3 Rh; O to 2 Rh", "CH*": "C to 4 Rh", "O*": "O to 2 Rh"}, "along_the_path": {"before": {"eV_against_the_top_on_the_structures_mesh": -0.68, "parting_C1–O3_Å": 1.34, "bonded": "C to 3 Rh; O to 2 Rh"}, "top": {"eV_against_the_top_on_the_structures_mesh": 0.0, "parting_C1–O3_Å": 1.87, "bonded": "C to 3 Rh; O to 2 Rh"}, "after": {"eV_against_the_top_on_the_structures_mesh": -0.77, "parting_C1–O3_Å": 2.91, "bonded": "C to 3 Rh; O to 2 Rh"}}, "at_the_top": {"bonds_to_the_slab_Å": {"C1–Rh(s)": [1.98, 1.98, 2.19], "O3–Rh(s)": [1.95, 1.95]}, "own_bonds_Å": {"C1–H2": 1.1}, "bader_charge_e": -0.81, "bader_charges_e": {"C1": -0.21, "H2": 0.11, "O3": -0.72}, "work_function_eV": {"clean": 5.15, "with_it": 5.17}, "d_band_centre_of_the_bonded_atoms_when_clean_eV": -1.76, "largest_move_of_a_slab_atom_Å": 0.13, "wavenumbers_cm-1": "535i 272 409 410 453 543 722 912 2930", "structure_Å": "C1 0.00 0.00 0.18; H2 0.29 0.35 1.19; O3 -1.04 -1.27 1.06; Rh(s) -1.20 0.67 -1.25; Rh(s) 0.90 -1.04 -1.25; Rh(s) 1.28 1.56 -0.67; Rh(s) -2.71 -1.04 0.08; Rh(s) -0.48 -2.86 0.08"}}, "run_times": ["a search for a fragment's poses with the learned potential PET-MAD (75 atoms): 302 s on 16 vCPUs (Intel Xeon).", "a search for a step's saddles with the learned potential PET-MAD (75 atoms): 284 s on 16 vCPUs (AMD EPYC).", "rev-vdW-DF2 search for a saddle and its ends in our DFT code, with the learned potential PET-MAD choosing the steps (75 atoms): 396 s on 16 vCPUs (AMD EPYC).", "rev-vdW-DF2 relaxation of a slab in our DFT code (72 atoms): 34 s on 16 vCPUs (AMD EPYC).", "rev-vdW-DF2 single point on a slab in our DFT code, with a search for lower electronic states, 3 runs (72 to 75 atoms): 15 to 380 s each on 16 vCPUs (AMD EPYC).", "r²SCAN+rVV10 single point on a slab in our DFT code, with a search for lower electronic states, 2 runs (72 to 75 atoms): 139 to 296 s each on 16 vCPUs (AMD EPYC, Intel Xeon).", "optB88-vdW single point on a slab in our DFT code, with a search for lower electronic states, 2 runs (72 to 75 atoms): 33 to 100 s each on 16 vCPUs (AMD EPYC, Intel Xeon).", "RPBE single point on a slab in our DFT code, with a search for lower electronic states, 2 runs (72 to 75 atoms): 38 to 47 s each on 16 vCPUs (AMD EPYC).", "searches for saddles and their ends with a learned potential, and not DFT (75 atoms): 19 s on one shared H100.", "rev-vdW-DF2 force constants of an adsorbate by finite differences in our DFT code (75 atoms): 1,920 s on 16 vCPUs (Intel Xeon)."]}